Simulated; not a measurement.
{"formula": "AgCoTe2", "space_group": "R-3m", "property": "optical response and colour of a metal", "method": {"name": "r²SCAN+rVV10", "program": "dft", "known_error": "In our tests on 21 metals, its reflectance near 633 nm missed the measured one by 4 percentage points in the median, but by 19 to 28 in copper, TiN and AuAl₂, and in an earlier test by 38 in VN."}, "notes": ["The spectrum is that of independent particles, without local fields or spin–orbit coupling. The free electrons' damping isn't calculated, but taken as 0.1 eV. The transitions between bands are smeared by 0.1 eV, and their lifetimes, which would smooth peaks and dips, are left out.", "A reflectance is a flat surface's at normal incidence, and the colour is that of its mirror reflection in daylight. They and ε are means over polarisations. The film is free-standing and has that mean ε, and the sunlight is AM1.5G. The sphere is far smaller than the wavelength, and a value for a range is a mean over photon energy. The dip is the lowest clear local minimum from 390 to 750 nm, and its place is only rough.", "r²SCAN+rVV10 puts the filled d bands of Ag too high, so any transitions from them begin too low, in a true metal by some tenths of an eV.", "The lowest plasmon is taken as the first energy at which ε₁ rises through zero with an ε₂ under 2, or under 5 if that zero is sharp. The strongest peak of energy loss can lie far higher."], "values": {"unscreened_plasma_energy_of_free_electrons_eV": 2.29, "least_unscreened_plasma_energy_over_polarisations_eV": 1.92, "polarisation_of_plasmon_and_onset": "across c", "lowest_plasmon_eV": 0.64, "interband_onset_eV": null, "width_of_clear_window_above_plasmon_eV": 0.12, "reflectance_percent": {"450 nm": 40, "550 nm": 39, "633 nm": 44, "650 nm": 44}, "permittivity_at_633_nm": {"ε1": 8.9, "ε2": 16}, "dip_in_reflectance": {"wavelength_nm": 500, "reflectance_percent": 36}, "interband_ε2": {"0.5 eV": 2.4, "0.75 eV": 0.62, "1 eV": 6.8, "1.25 eV": 13, "1.5 eV": 11, "2 eV": 15, "3 eV": 12, "5 eV": 8.9}, "colour_CIELAB": {"L*": 69, "a*": 6, "b*": 1, "C*": 6}, "sunlight_absorbed_by_an_opaque_piece_percent": 60, "daylight_through_a_10_nm_film_percent": 35, "width_of_hyperbolic_range_eV": 0.07, "absorption_of_a_small_sphere_in_water_um2_per_um3": {"400 to 700 nm": 13, "700 to 1350 nm": 4.1}, "mean_interband_ε2_from_800_to_2500_nm": 7.0}, "structure": {"cell": {"a": 3.768, "c": 23.825}, "sites": [["Ag", "3a", 0, 0, 0], ["Co", "3b", 0, 0, 0.5], ["Te", "6c", 0, 0, 0.1116]], "relaxed_in": "r²SCAN+rVV10", "starting_structure": "a calculated one from the Alexandria database"}, "ground_state": {"method": "r²SCAN+rVV10", "program": "dft", "energy_above_hull_meV_per_atom": 134, "magnetic_order": "none"}, "notes_on_the_results": {"notes": ["The free electrons' plasma energy is 2.29 eV (2.4 across c and 1.9 along c). The plasmon is given for light polarised across c, where the crystal conducts best. With the transitions between bands, the lowest plasmon lies at 0.64 eV, where that polarisation's ε₁ rises through zero and ε₂, with the free electrons' part, is 2.6. With such a loss a zero counts only if its width is under a fifth of its energy, and this one's width is 0.06 eV, which depends on the assumed damping. By axis, the lowest plasmons are: 0.64 eV across c and none under 8 eV (a zero at 0.47 eV is too damped) along c.", "Up to 8 eV, the mean ε₂ of the transitions between bands has local peaks of 13 at 1.3 eV, 16 at 2.0 eV, 13 at 3.0 eV and 9.8 at 4.9 eV. For light polarised across c, the ε₂ of the transitions between bands is already over 1 at 0.3 eV, the lowest energy that is looked at, so no onset is given. It stays under 1 from the plasmon up to 0.76 eV, which is a clear window of 0.12 eV.", "At 633 nm, depending on the polarisation, it reflects 46% across c and 40% along c, a contrast of 7 points by the unrounded values.", "Between 0.5 and 5 eV, a small sphere of it in water absorbs with its most prominent peak at 0.60 eV, where its cross-section for each volume is 13 μm² per μm³ and ε is −3.2 + 3.4i for the polarisation that absorbs most. By 5 eV that cross-section has risen further, to 49. The sphere's plasmon needs ε₁ near −3.5 and a small ε₂.", "From 0.52 eV to 0.59 eV the crystal is hyperbolic: ε₁ is negative for one polarisation and positive for another, and in both larger in size than ε₂. The loss matters least at 0.54 eV, where ε is −9.3 + 5.6i across c and 4.2 + 2.3i along c. Its lower end is set by the positive ε₁, and just beyond it ε is 2.6 + 2.7i along c. Its upper end is set by the negative ε₁, and just beyond it ε is −3.2 + 3.4i across c."]}, "run_times": {"this_property": ["r²SCAN+rVV10 single point with independent-particle optics (4 atoms, 722 k-points, 361-point k-mesh for the optics, 68 bands, k·p interpolation between the k-points): 48 s on 4 vCPUs (Intel Xeon)."]}}